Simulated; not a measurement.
{"formula": "MoSeS", "space_group": "P-6m2", "property": "Raman spectrum", "method": {"name": "harmonic modes at Γ, from force constants by displacements in r²SCAN+rVV10, and Born charges and Raman tensors by perturbation theory in r²SCAN, with Placzek's formula for a powder's areas at 532 nm and 300 K, off resonance", "program": "The DFT code, with our own scripts for the modes, their symmetries and their areas", "known_error": "In our tests on 40 insulators, half of 110 measured Raman lines were met within 1.4%, and nine in ten within 7%; the line of largest area was the one that is measured strongest in 8 of 10 crystals (whose spectra we took from memory), and no efficiency was set against a measured one."}, "notes": ["Strongest means of largest area. Widths aren't calculated, and a narrow line may stand taller.", "Only a few kinds of bond are examined in naming a mode's motion, so it may also stretch others.", "Polar modes are given at their transverse frequencies, with only the Raman area that is scattered within about 15 cm⁻¹ of those. Their longitudinal and oblique waves scatter at other frequencies, and are left out of the lines, the total and the shares.", "Stability away from Γ wasn't calculated."], "caution": "Some of these results are doubtful; see the notes after them.", "structure": {"cell": {"a": 3.237, "c": 12.767}, "sites": [["Mo", "1a", 0, 0, 0], ["Mo", "1d", "1/3", "2/3", 0.5], ["Se", "2g", 0, 0, 0.3683], ["S", "2h", "1/3", "2/3", 0.1203]], "relaxed_in": "r²SCAN+rVV10", "starting_structure": "a calculated one from the Materials Project"}, "values": {"lines_allowed_by_symmetry": 7, "strongest_line_cm-1": 247, "strongest_line_percent_of_area": 43, "strongest_line_efficiency_1e-9_per_cm_per_sr": 2600, "total_efficiency_1e-9_per_cm_per_sr": 6100, "lines": [{"frequency_cm-1": 28, "symmetry": "E′", "area_percent_of_strongest": null, "kinetic_energy_and_motion": "Mo 52%, S 24%, Se 24%"}, {"frequency_cm-1": 171, "symmetry": "E″", "area_percent_of_strongest": "<1", "kinetic_energy_and_motion": "Se 100%"}, {"frequency_cm-1": 247, "symmetry": "A1′", "area_percent_of_strongest": 100, "kinetic_energy_and_motion": "Se 100%; stretches Mo–Se"}, {"frequency_cm-1": 279, "symmetry": "E″", "area_percent_of_strongest": "<1", "kinetic_energy_and_motion": "S 100%; stretches Mo–S"}, {"frequency_cm-1": 292, "symmetry": "E′", "area_percent_of_strongest": 14, "kinetic_energy_and_motion": "Mo 62%, Se 38%; stretches Mo–Se"}, {"frequency_cm-1": 372, "symmetry": "E′", "area_percent_of_strongest": 69, "kinetic_energy_and_motion": "S 60%, Mo 40%; stretches Mo–S"}, {"frequency_cm-1": 409, "symmetry": "A1′", "area_percent_of_strongest": 52, "kinetic_energy_and_motion": "S 100%; stretches Mo–S"}], "optical_modes_by_where_symmetry_allows_them": {"Raman": "2A1′ + 2E″", "infrared": "3A2″", "Raman and infrared": "3E′"}, "mean_electronic_permittivity": 12.49}, "ground_state": {"method": "r²SCAN+rVV10", "program": "dft", "energy_above_hull_meV_per_atom": 13, "magnetic_order": "none"}, "notes_on_the_results": {"notes": ["Its lines under 50 cm⁻¹ aren't counted among the strongest, in the shares or in the efficiencies. They lie close to the laser's own line, and their areas go nearly as the inverse square of an unsure frequency. As calculated, and in percent of the strongest line above 50 cm⁻¹, the area is 17 at 28 cm⁻¹.", "The line at 372 cm⁻¹ is 69% as strong as the strongest, so the calculation's error could make them change places.", "In the vibration at 247 cm⁻¹, with the largest move of an atom taken as 0.1 Å, the first-order changes of length include +0.07 Å for Mo–Se (2.51 Å long).", "For the three strongest lines above 50 cm⁻¹, the sites with at least 15% of the kinetic energy are: Se (100%) in the A1′ line at 247 cm⁻¹; S (60%) and Mo1 (40%) in the E′ line at 372 cm⁻¹; S (100%) in the A1′ line at 409 cm⁻¹. An element's sites are numbered in the structure's order.", "With a least direct gap of only 0.85 eV in r²SCAN+rVV10, the Raman strengths are rough, and in our test a gap of 1.2 eV gave ZnO the wrong strongest line. They grow fast as a gap narrows, so any error in the gap shows in them, and a laser of 2.33 eV that is near the real gap, or above it, gives other strengths, by resonance.", "The remaining notes are on the crystal's structure and ground state.", "The crystal's relaxation moved far from the starting structure.", "The crystal's relaxation began in space group Amm2 with 6 atoms in the primitive cell, and ended within 0.03 Å of the higher symmetry of space group P-6m2.", "At its size, the gap in r²SCAN+rVV10 is typically 20 to 40% too narrow, by our tests, and can be under half the real one."]}, "run_times": {"this_property": ["r²SCAN+rVV10 finite-difference Γ-point phonons with their ground state (6 atoms, 200 k-points): 51 s on 16 vCPUs (AMD EPYC).", "r²SCAN DFPT permittivity and Born charges with their ground state (6 atoms, 200 k-points, further k-points of its own for the field's response): 27 s on 16 vCPUs (AMD EPYC).", "r²SCAN DFPT Raman tensors and χ⁽²⁾ with their ground state (6 atoms, 98 k-points, 676-point k-mesh for the density and further k-points of its own for the field's response): 3.8 min on 16 vCPUs (AMD EPYC).", "Together these used 82 vCPU-minutes."]}}